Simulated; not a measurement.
{"formula": "C12H8Br2N2O2Ru", "space_group": "Pc", "property": "electric field gradients and quadrupole couplings", "method": {"name": "r²SCAN+rVV10", "program": "dft", "known_error": "In our tests on 74 crystals, 83 quadrupole couplings of various elements lay typically 10% from the measured ones, and within 25% four times in five, though small ones can be far off."}, "notes": ["The gradients are for atoms at rest. Vzz is the tensor's principal value of largest size. A coupling is the size of eQVzz/h, for the isotope's tabulated quadrupole moment Q (Stone, IAEA, INDC(NDS)-0833, 2021). A site's number counts its element's sites in the structure's order.", "Our tests had no ²H, and no ¹⁴N in a molecule. Where water or a CH₃, NH₃ or NH₄ group turns, a measured coupling is an average, and can be far smaller.", "The remaining notes are on the crystal's structure and ground state.", "In a crystal of molecules, the gap in r²SCAN+rVV10 was typically 35 to 45% narrower than by G₀W₀ in our tests."], "caution": "Some of these results are doubtful; see the notes after them.", "values": {"sites": {"N1": {"Vzz_1e21_V_per_m2": -5.02, "asymmetry": 0.08, "isotope": "14N", "quadrupole_coupling_size_MHz": 2.48, "highest_NQR_line_MHz": 1.91}, "N2": {"Vzz_1e21_V_per_m2": -5.03, "asymmetry": 0.07, "isotope": "14N", "quadrupole_coupling_size_MHz": 2.49, "highest_NQR_line_MHz": 1.91}, "H1": {"Vzz_1e21_V_per_m2": 2.8, "asymmetry": 0.09, "isotope": "2H", "quadrupole_coupling_size_MHz": 0.193, "highest_NQR_line_MHz": 0.149}, "H2": {"Vzz_1e21_V_per_m2": 2.81, "asymmetry": 0.08, "isotope": "2H", "quadrupole_coupling_size_MHz": 0.194, "highest_NQR_line_MHz": 0.149}, "H3": {"Vzz_1e21_V_per_m2": 2.82, "asymmetry": 0.06, "isotope": "2H", "quadrupole_coupling_size_MHz": 0.195, "highest_NQR_line_MHz": 0.149}, "H4": {"Vzz_1e21_V_per_m2": 2.86, "asymmetry": 0.06, "isotope": "2H", "quadrupole_coupling_size_MHz": 0.198, "highest_NQR_line_MHz": 0.151}, "H5": {"Vzz_1e21_V_per_m2": 2.85, "asymmetry": 0.03, "isotope": "2H", "quadrupole_coupling_size_MHz": 0.197, "highest_NQR_line_MHz": 0.149}, "H6": {"Vzz_1e21_V_per_m2": 2.88, "asymmetry": 0.03, "isotope": "2H", "quadrupole_coupling_size_MHz": 0.199, "highest_NQR_line_MHz": 0.151}, "H7": {"Vzz_1e21_V_per_m2": 2.85, "asymmetry": 0.05, "isotope": "2H", "quadrupole_coupling_size_MHz": 0.197, "highest_NQR_line_MHz": 0.15}, "H8": {"Vzz_1e21_V_per_m2": 2.83, "asymmetry": 0.05, "isotope": "2H", "quadrupole_coupling_size_MHz": 0.196, "highest_NQR_line_MHz": 0.149}, "Ru": {"Vzz_1e21_V_per_m2": 12.4, "asymmetry": 0.15, "isotope": "101Ru", "quadrupole_coupling_size_MHz": 138, "highest_NQR_line_MHz": 41.2}, "C1": {"Vzz_1e21_V_per_m2": 3.12, "asymmetry": 0.99}, "C2": {"Vzz_1e21_V_per_m2": 3.07, "asymmetry": 0.98}, "C3": {"Vzz_1e21_V_per_m2": -6.46, "asymmetry": 0.11}, "C4": {"Vzz_1e21_V_per_m2": -6.49, "asymmetry": 0.09}, "C5": {"Vzz_1e21_V_per_m2": 3.15, "asymmetry": 0.22}, "C6": {"Vzz_1e21_V_per_m2": 3.15, "asymmetry": 0.2}, "C7": {"Vzz_1e21_V_per_m2": 4.07, "asymmetry": 0.04}, "C8": {"Vzz_1e21_V_per_m2": 3.91, "asymmetry": 0.04}, "C9": {"Vzz_1e21_V_per_m2": -2.35, "asymmetry": 0.82}, "C10": {"Vzz_1e21_V_per_m2": -2.32, "asymmetry": 0.79}, "C11": {"Vzz_1e21_V_per_m2": 3.22, "asymmetry": 0.08}, "C12": {"Vzz_1e21_V_per_m2": 3.29, "asymmetry": 0.11}, "O1": {"Vzz_1e21_V_per_m2": 1.27, "asymmetry": 0.37, "isotope": "17O", "quadrupole_coupling_size_MHz": 0.787, "highest_NQR_line_MHz": 0.23}, "O2": {"Vzz_1e21_V_per_m2": 1.06, "asymmetry": 0.47, "isotope": "17O", "quadrupole_coupling_size_MHz": 0.657, "highest_NQR_line_MHz": 0.189}, "Br1": {"Vzz_1e21_V_per_m2": 44.2, "asymmetry": 0.02, "Vzz_axis": "towards a neighbouring Ru", "isotope": "79Br", "quadrupole_coupling_size_MHz": 330, "highest_NQR_line_MHz": 165}, "Br2": {"Vzz_1e21_V_per_m2": 43.7, "asymmetry": 0.01, "Vzz_axis": "towards a neighbouring Ru", "isotope": "79Br", "quadrupole_coupling_size_MHz": 326, "highest_NQR_line_MHz": 163}}}, "structure": {"cell": {"a": 8.26, "b": 6.865, "c": 13.265, "beta": 113.8}, "sites": [["N", "2a", 0, 0.0612, 0], ["N", "2a", 0.0081, 0.3945, 0.9012], ["H", "2a", 0.1348, 0.1673, 0.6011], ["H", "2a", 0.1542, 0.3859, 0.3707], ["H", "2a", 0.5572, 0.1115, 0.875], ["H", "2a", 0.5633, 0.3712, 0.8038], ["H", "2a", 0.5689, 0.1948, 0.472], ["H", "2a", 0.5904, 0.3198, 0.2213], ["H", "2a", 0.8677, 0.3392, 0.5901], ["H", "2a", 0.8964, 0.1951, 0.2527], ["Ru", "2a", 0.2239, 0.221, 0.0055], ["C", "2a", 0.0057, 0.1071, 0.5524], ["C", "2a", 0.0222, 0.4374, 0.3544], ["C", "2a", 0.3913, 0.0473, 0.0971], ["C", "2a", 0.405, 0.375, 1.0004], ["C", "2a", 0.6843, 0.0498, 0.9264], ["C", "2a", 0.6933, 0.4259, 0.8178], ["C", "2a", 0.6909, 0.1235, 0.4813], ["C", "2a", 0.7091, 0.3997, 0.2702], ["C", "2a", 0.8409, 0.1406, 0.9374], ["C", "2a", 0.8452, 0.3247, 0.8832], ["C", "2a", 0.8543, 0.2034, 0.5458], ["C", "2a", 0.8758, 0.3305, 0.2877], ["O", "2a", 0.4928, 0.0625, 0.653], ["O", "2a", 0.5182, 0.4684, 0.9972], ["Br", "2a", 0.2056, 0.0388, 0.8348], ["Br", "2a", 0.2145, 0.4174, 0.1657]], "relaxed_in": "r²SCAN+rVV10", "starting_structure": "a measured one from the Crystallography Open Database"}, "ground_state": {"method": "r²SCAN+rVV10", "program": "dft", "energy_above_hull_meV_per_atom": 202, "magnetic_order": "none"}, "notes_on_the_results": {"notes": ["By Löwdin's projections, Br1's p orbital along the axis of Vzz holds 1.56 electrons, and the two across it 1.96 each on average; Br2's p orbital along the axis of Vzz holds 1.57 electrons, and the two across it 1.96 each on average. These counts move charge from anions to cations, so they compare only between sites with like neighbours, and to about 0.03 electron. In our tests such counts followed large changes of a gradient, but not always those of about 10%.", "Where the asymmetry is near 1, Vzz's sign and axis say little."]}, "run_times": {"this_property": ["r²SCAN+rVV10 single point with electric field gradients (54 atoms, 60 k-points): 18 s on 16 vCPUs (AMD EPYC).", "r²SCAN+rVV10 single point (54 atoms, 60 k-points): 42 s on 16 vCPUs (Intel Xeon).", "Together these used 16 vCPU-minutes."]}}